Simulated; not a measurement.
{"formula": "SrC", "space_group": "C2/m", "property": "electric field gradients and quadrupole couplings", "method": {"name": "r²SCAN+rVV10", "program": "dft", "known_error": "In our tests on 74 crystals, 83 quadrupole couplings of various elements lay typically 10% from the measured ones, and within 25% four times in five, though small ones can be far off."}, "notes": ["The gradients are for atoms at rest. Vzz is the tensor's principal value of largest size. A coupling is the size of eQVzz/h, for the isotope's tabulated quadrupole moment Q (Stone, IAEA, INDC(NDS)-0833, 2021)."], "caution": "Some of these results are doubtful; see the notes after them.", "values": {"sites": {"Sr": {"Vzz_1e21_V_per_m2": -4.9, "asymmetry": 0.92, "Vzz_axis": "at 25° to its shortest bond (to C)", "isotope": "87Sr", "quadrupole_coupling_size_MHz": 36.2, "highest_NQR_line_MHz": 5.59}, "C": {"Vzz_1e21_V_per_m2": -6.38, "asymmetry": 0.03}}}, "structure": {"cell": {"a": 7.667, "b": 3.987, "c": 7.23, "beta": 91.24}, "sites": [["Sr", "4i", 0.1353, 0, 0.2297], ["C", "4i", 0.432, 0, 0.0493]], "relaxed_in": "r²SCAN+rVV10", "starting_structure": "a calculated one from the Alexandria database"}, "ground_state": {"method": "r²SCAN+rVV10", "program": "dft", "energy_above_hull_meV_per_atom": 71, "magnetic_order": "none"}, "notes_on_the_results": {"notes": ["At C, a coarser mesh of k-points may change the gradient by up to a quarter, or by 0.04 × 10²¹ V/m² where it is small.", "Where the asymmetry is near 1, Vzz's sign and axis say little."]}, "run_times": {"this_property": ["r²SCAN+rVV10 single point with electric field gradients, 2 runs (4 atoms): 13 s (4,032 k-points) and 32 s (9,600 k-points) on 16 vCPUs (AMD EPYC)."]}}